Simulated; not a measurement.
{"formula": "Sr2Ir2O7", "space_group": "Imma", "property": "a calculation that gave no result", "of": {"calculation": "small strains"}, "method": {"name": "small strains, for the crystal as relaxed in r²SCAN", "program": "The DFT code for the ground state"}, "notes": ["The remaining notes are on the crystal's structure and ground state.", "Without a U, r²SCAN can turn an insulating oxide or halide with moments into a metal.", "The magnetic orders were compared without spin–orbit coupling, which is strong on Ir, and can change which is lowest.", "r²SCAN can give a metal moments that are too large, or that the real one lacks, and can choose the wrong order."], "caution": "The crystal's structure or ground state is in some doubt; see the notes after the results.", "structure": {"cell": {"a": 7.356, "b": 10.234, "c": 7.593}, "sites": [["Sr", "4a", 0, 0, 0], ["Sr", "4c", 0.25, 0.25, 0.25], ["Ir", "4b", 0, 0, 0.5], ["Ir", "4d", 0.25, 0.25, 0.75], ["O", "4e", 0, 0.25, 0.8521], ["O", "8h", 0, 0.0928, 0.2827], ["O", "16j", 0.2028, 0.1174, 0.569]], "relaxed_in": "r²SCAN", "starting_structure": "a guess, made by putting other elements into another crystal's structure, and relaxing or resizing it with learned potentials"}, "ground_state": {"method": "r²SCAN", "program": "dft", "energy_above_hull_meV_per_atom": 0, "magnetic_order": "ferrimagnetic"}, "notes_on_the_results": {"notes": ["A strained cell's electrons did not reach self-consistency.", "The remaining notes are on the crystal's structure and ground state.", "Learned potentials relaxed some other structures of this formula and put them higher, and DFT didn't calculate them, so one may still be lower.", "By the formula's charges, its Ir has four 5d electrons, and in an octahedron spin–orbit coupling usually leaves such an ion with no moment (J = 0). So the real crystal may well have no moments on Ir, and no order of them. In our tests K₂OsBr₆ and Ba₂YIrO₆ kept their moments even with the coupling, though both are really non-magnetic (Warzanowski et al., doi:10.1103/PhysRevB.108.125120, 2023; and Hammerath et al., arXiv:1707.06027, 2017)."]}, "run_times": {"this_calculation": ["r²SCAN relaxation in a fixed cell for the elastic constants, 2 runs (22 atoms, 9×9×9 k-mesh, spin-polarised, 5 steps): 9.0 to 9.8 min each on 16 vCPUs (AMD EPYC).", "r²SCAN relaxation in a fixed cell for the elastic constants, with its SCF unconverged, 4 runs (22 atoms, 9×9×9 k-mesh, spin-polarised): 8.5 to 28 min each on 16 vCPUs (AMD EPYC), summing to 63 min.", "Together these used 22 vCPU-hours."]}}